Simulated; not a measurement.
{"step": "C2H2* + O* → CHC* + OH*", "face": "Mo(111)", "about": "Part of a network of reactions for the thermal atomic layer deposition of Mo on itself. The slab was cut from the crystal at rev-vdW-DF2's lattice (a = 3.149 Å), and is 9.7 Å thick, with its lowest 50% of atoms held. In rev-vdW-DF2 its surface energy is 8% above that of the lowest face that was tried, (110). In rev-vdW-DF2's tests of this slab with Cl, CO and an adatom, a finer k-mesh than the energies' moved an energy of adsorption by up to 0.03 eV (1.5%), a wider cell (where the site was the same) by 0.010 eV (0.6%), and more held layers by 0.06 eV (3.7%), where the percentages are of those energies' mean size.", "method": "Plane-wave PAW DFT in our DFT code. rev-vdW-DF2 made the structures and vibrations, from starts that learned potentials proposed, and r²SCAN+rVV10, optB88-vdW and RPBE are single points on those structures. optB88-vdW is close kin to rev-vdW-DF2, so their agreement shows little, and RPBE has no dispersion, so it binds large fragments too weakly. A star marks what is adsorbed. Each fragment is alone in its cell on a clean face, where a film that grows is crowded and rough. Energies are electronic, with no zero-point energy unless they say so. The slab is Mo84, with its lowest 42 atoms held, in a cell of 1.20 nm² by 25 Å, with a dipole correction. Its k-mesh is 2×2 shifted for structures and 3×3 shifted for energies, which are extrapolated from a Gaussian smearing of 0.2 eV. Each energy had a search for lower electronic states. rev-vdW-DF2's also tested for a magnet, and the other methods have spin only where it found one. Wavenumbers are with the slab held still, so by the reduced mass the stretch of a bond to one of its atoms is too low, by up to about half where that atom is much the lighter. Reactants and products are each at their lowest found, and apart, from runs that aren't among those timed here. Atoms count as bonded within 1.22 times the sum of their covalent radii plus 0.1 Å, and hollows of different stacking aren't told apart.", "search": "The learned potential PET-MAD began 18 scans and 40 guesses with the bonds half made, and refined the lowest, which it also tried at 24 other places. Another learned potential climbed from 32 copies of the lowest tops. DFT tried 1 of the lowest paths, and a lower one may exist. Moves between sites and conformers are taken to be faster than the step. One calculator jumped between all these structures, which is the likely cause of any warning on its trajectory's energy.", "known_errors": ["Against 15 barriers of small molecules on Ru, Rh, Ir and NiAl, derived from measurements (three are those of functionals that match molecular beams, one of them RPBE), the mean absolute error was 0.41 eV (46% of the mean size) in rev-vdW-DF2, 0.50 (55%) in r²SCAN+rVV10, 0.35 (39%) in optB88-vdW and 0.16 (18%) in RPBE. On average rev-vdW-DF2 put the 7 from the gas 0.56 eV (77%) too low, the 5 splittings on the surface 0.29 eV (31%) too low and the 3 recombinations 0.28 eV (22%) too high. In rev-vdW-DF2, 29 differences between them of over 0.2 eV (0.87 on average) were 58% off, and 86% had the right sign. So rev-vdW-DF2 missed our pass mark (0.2 eV and 25%, with differences under 50% off and 85% right in sign). RPBE met it. Trends between faces are barely tested. No measured case had a halogen, a precursor or a large ligand, or was on Mo or a silicide.", "A random 162 steps were searched again on PET-MAD alone, about three times as hard and from another seed. In rev-vdW-DF2 its top was over 0.1 eV lower (about 14% of a typical barrier) in 24, and that much higher in 11. Only 10 of the lower ones were converged saddles that lead to the products, and those were at most 0.5 eV lower.", "As a test of the program alone, VASP made r²SCAN+rVV10 single points on the same structures for 1099 steps of smaller fragments without spin. Its barriers differed from our DFT code's by a mean 0.004 eV (0.6% of their mean size), and by at most 0.03."], "outcome": "The top is a saddle that was converged on DFT's forces, with a negative curvature along its mode. DFT relaxations from its two sides gave the structures before and after it. Those could stop at 0.05 eV/Å, so either may be a shelf and no true minimum.", "top_above_the_reactants_eV": {"rev-vdW-DF2": 1.22, "r²SCAN+rVV10": 1.26, "optB88-vdW": 1.26, "RPBE": 1.09, "range": "0.17 eV, 14% of their mean size (0.04 eV without RPBE)"}, "reaction_energy_eV": {"rev-vdW-DF2": 0.3, "r²SCAN+rVV10": 0.25, "optB88-vdW": 0.27, "RPBE": 0.05, "range": "0.25 eV, 115% of their mean size (0.05 eV without RPBE)", "signs": "agree"}, "rates": {"about": "By transition-state theory, at kT/h over the highest in free energy of the top and the two sides, with no tunnelling, diffusion or count of equivalent paths. Where two fragments meet, a constant is per site, and is to be multiplied by both coverages. The adsorbate's atoms vibrate harmonically on a rigid slab, with imaginary modes and those under 50 cm⁻¹ raised to that, which understates the entropy of what is loosely bound.", "°C": [200, 300, 400], "forward": {"rev-vdW-DF2_zero_point_change_to_the_top_eV": -0.11, "rev-vdW-DF2_prefactor_over_the_top_at_300_°C_per_s": "8.8e+12", "log10_rate_constant_per_s": {"rev-vdW-DF2": [1.0, 3.1, 4.6], "r²SCAN+rVV10": [0.6, 2.8, 4.4], "optB88-vdW": [0.6, 2.8, 4.4], "RPBE": [2.4, 4.3, 5.6], "range": [1.8, 1.5, 1.2], "range_without_RPBE": [0.4, 0.3, 0.2]}}, "backward": {"rev-vdW-DF2_zero_point_change_to_the_top_eV": -0.12, "rev-vdW-DF2_prefactor_over_the_top_at_300_°C_per_s": "2.7e+12", "log10_rate_constant_per_s": {"rev-vdW-DF2": [3.9, 5.4, 6.4], "r²SCAN+rVV10": [3.0, 4.6, 5.8], "optB88-vdW": [3.2, 4.8, 6.0], "RPBE": [2.7, 4.4, 5.6], "range": [1.2, 1.0, 0.8], "range_without_RPBE": [0.9, 0.8, 0.6]}}}, "in_rev-vdW-DF2": {"apart": {"C2H2*": "C to 4 Mo (×2)", "O*": "O to 4 Mo", "CHC*": "C to 4 Mo (×2)", "OH*": "O to 2 Mo"}, "along_the_path": {"before": {"eV_against_the_top_on_the_structures_mesh": -0.95, "parting_C1–H2_Å": 1.13, "forming_H2–O5_Å": 2.99, "bonded": "C to 4 Mo (×2); O to 2 Mo"}, "top": {"eV_against_the_top_on_the_structures_mesh": 0.0, "parting_C1–H2_Å": 1.44, "forming_H2–O5_Å": 1.36, "bonded": "C to 4 Mo (×2); H to 1 Mo; O to 2 Mo"}, "after": {"eV_against_the_top_on_the_structures_mesh": -0.85, "parting_C1–H2_Å": 3.15, "forming_H2–O5_Å": 0.98, "bonded": "C to 4 Mo (×2); O to 2 Mo"}}, "at_the_top": {"bonds_to_the_slab_Å": {"C1–Mo(s)": [2.19, 2.21, 2.3, 2.4], "H2–Mo(s)": [2.15], "C3–Mo(s)": [2.18, 2.22, 2.34, 2.37], "O5–Mo(s)": [2.01, 2.07]}, "own_bonds_Å": {"C1–C3": 1.47, "C3–H4": 1.13}, "bader_charge_e": -2.29, "bader_charges_e": {"C1": -0.87, "H2": 0.31, "C3": -0.71, "H4": 0.02, "O5": -1.04}, "work_function_eV": {"clean": 4.27, "with_it": 4.32}, "d_band_centre_of_the_bonded_atoms_when_clean_eV": -0.17, "largest_move_of_a_slab_atom_Å": 0.18, "wavenumbers_cm-1": "1476i 228 298 342 356 454 476 521 546 736 915 1016 1116 1229 2602", "structure_Å": "C1 0.00 0.00 0.58; H2 0.67 -1.11 1.20; C3 1.25 0.76 0.64; H4 1.88 0.59 1.57; O5 1.85 -1.80 1.19; Mo(s) 0.77 -0.06 -1.49; Mo(s) -1.88 0.47 -0.66; Mo(s) -0.13 2.34 0.03; Mo(s) -0.96 -1.90 0.05; Mo(s) 2.49 1.99 -0.73; Mo(s) 3.14 -0.57 0.13; Mo(s) 1.62 -2.59 -0.65"}}, "run_times": ["a search for a fragment's poses with the learned potential PET-MAD (88 atoms): 139 s on 16 vCPUs (AMD EPYC).", "a search for a step's saddles with the learned potential PET-MAD (89 atoms): 439 s on 16 vCPUs (Intel Xeon).", "rev-vdW-DF2 search for a saddle and its ends in our DFT code, with the learned potential PET-MAD choosing the steps (89 atoms): 751 s on 16 vCPUs (Intel Xeon).", "rev-vdW-DF2 relaxation of a slab in our DFT code (84 atoms): 71 s on 16 vCPUs (Intel Xeon).", "rev-vdW-DF2 single point on a slab in our DFT code, with a search for lower electronic states, 3 runs (84 to 89 atoms): 55 to 929 s each on 16 vCPUs (AMD EPYC, Intel Xeon).", "r²SCAN+rVV10 single point on a slab in our DFT code, with a search for lower electronic states, 2 runs (84 to 89 atoms): 183 to 206 s each on 16 vCPUs (AMD EPYC).", "optB88-vdW single point on a slab in our DFT code, with a search for lower electronic states, 2 runs (84 to 89 atoms): 81 to 153 s each on 16 vCPUs (Intel Xeon).", "RPBE single point on a slab in our DFT code, with a search for lower electronic states, 2 runs (84 to 89 atoms): 61 to 168 s each on 16 vCPUs (AMD EPYC, Intel Xeon).", "searches for saddles and their ends with a learned potential, and not DFT (89 atoms): 13 s on one shared H100.", "rev-vdW-DF2 force constants of an adsorbate by finite differences in our DFT code (89 atoms): 737 s on 16 vCPUs (AMD EPYC)."]}